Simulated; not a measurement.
{"formula": "MnPt3Sb8", "space_group": "R-3", "property": "Bader charges", "method": {"name": "r²SCAN, with Bader's analysis of the density", "program": "our DFT code", "known_error": "In our tests on over 100 crystals, our DFT code's and VASP's mean charges of an element differed by 0.01 e in the median, and by about 0.3 e at most, in perchlorates, where our DFT code's match a calculation with all the electrons."}, "notes": ["Sites are numbered by element in the order of the structure's list, and are given only where an element's atoms differ by 0.05 e or more.", "A Bader charge is not an oxidation state: in a salt it's usually smaller, and in an alloy it also counts how the atoms share the space.", "Our own script averages the atoms' charges, and gives any maximum of the density on a bond between two like atoms of a non-metal or metalloid to those atoms.", "Electrons between the atoms, as in an electride, count as an atom's unless the density has a maximum there.", "The values leave out spin–orbit coupling.", "The remaining notes are on the crystal's structure and ground state.", "r²SCAN can give a metal moments that are too large, or that the real one lacks, and can choose the wrong order."], "structure": {"cell": {"a": 9.255, "c": 11.264}, "sites": [["Mn", "3a", 0, 0, 0], ["Pt", "9e", 0.5, 0, 0], ["Sb", "6c", 0, 0, 0.3747], ["Sb", "18f", -0.0004, 0.2522, 0.1248]], "relaxed_in": "r²SCAN", "starting_structure": "a calculated one, made by putting other elements into a structure from the Materials Project or the Crystallography Open Database and relaxing it with the learned potential PET-OMat"}, "values": {"mean_charges_e": {"Mn": 0.56, "Pt": -0.87, "Sb": 0.25}, "charges_of_unlike_sites_e": {"Sb1": 0.44, "Sb2": 0.19}, "mean_basin_volumes_Å3": {"Mn": 13.9, "Pt": 22.9, "Sb": 24.5}}, "ground_state": {"method": "r²SCAN", "program": "our DFT code", "energy_above_hull_meV_per_atom": 31, "magnetic_order": "antiferromagnetic"}, "run_times": {"this_property": ["Our DFT code, r²SCAN single point with Bader charges (24 atoms, 162 k-points, spin-polarised): 61 s on 16 vCPUs (AMD EPYC)."]}}